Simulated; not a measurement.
{"formula": "BaAl4O7", "space_group": "Pnma", "property": "orbital make-up of the electronic states", "method": {"name": "r²SCAN, with Löwdin's projections of the states", "program": "our DFT code", "known_error": "In our tests on 61 crystals, our DFT code and VASP agreed within 0.05 eV on a centre and 1 point on a share nine times in ten, but another choice of orbitals often changes a share by 10 to 60% of itself, and typically moves a centre by 0.1 eV, or by 0.3 for an early metal's d and 0.7 for a metal's p."}, "notes": ["Our DFT code projects the states on free atoms' orbitals, made orthogonal by Löwdin's method, and our own script averages over energy, so counts and shares are approximate.", "A shell's centre is the mean energy of the middle 80% of its filled states, over all its element's atoms, and its marks are the means around their 10% and 90% points. Its count includes its share of the bonds, so a formally empty shell has one too.", "What a shell has below the lowest energy that is counted, as in the 2s bands of N, O and F, is left out, so its count can be short.", "Energies are from the valence-band top, and states are counted down to −12 eV, or −17 for Ba 5p. A shell may have gaps between its marks, so its centre is a mean and needn't be a level. Weight in a distant band can pull a mark far out, and the centre too.", "The shares of the highest filled and the lowest empty state are means over any states that are degenerate with them. Those within 0.3 eV can differ, since a flatter band nearby can outweigh that state.", "The empty d shell of Ba is projected on for the shares, and not for the counts.", "The d shell of Ba is wide enough to take in part of the neighbours' states, so its weight in the filled states can be too high.", "These states are calculated without spin–orbit coupling, which would split Ba 5p.", "The remaining notes are on the crystal's structure and ground state.", "The gap in r²SCAN is typically 20 to 30% too narrow, by our tests."], "caution": "Some of these results are doubtful; see the notes after them.", "structure": {"cell": {"a": 5.564, "b": 12.787, "c": 9.199}, "sites": [["Ba", "4c", 0.1293, 0.25, 0.0478], ["Al", "8d", 0.1293, 0.127, 0.6856], ["Al", "8d", 0.1785, 0.0752, 0.3377], ["O", "4c", 0.0564, 0.25, 0.7511], ["O", "8d", 0.0941, 0.6241, 0.726], ["O", "8d", 0.1641, 0.5642, 0.3092], ["O", "8d", 0.2417, 0.117, 0.5122]], "relaxed_in": "r²SCAN", "starting_structure": "a calculated one from the Materials Project"}, "values": {"filled_shells": {"Ba 5p": {"electrons_per_atom": 5.9, "centre_eV": -10.59, "lower_mark_eV": -10.7, "upper_mark_eV": -9.8}, "Al 3p": {"electrons_per_atom": 0.7, "centre_eV": -3.61, "lower_mark_eV": -5.4, "upper_mark_eV": -1.7}, "O 2p": {"electrons_per_atom": 5.3, "centre_eV": -2.61, "lower_mark_eV": -5.2, "upper_mark_eV": -1.0}}, "shares_within_0.3_eV_of_the_valence_band_top_percent": {"O 2p": 97, "Al 3p": 1, "the rest": 2}, "shares_within_0.3_eV_of_the_conduction_band_bottom_percent": {"Al 3p": 4, "O 2p": 3, "Ba 5d": 2, "the rest": 90}, "shares_of_the_highest_filled_state_percent": {"O 2p": 97, "Al 3p": 1, "the rest": 2}, "shares_of_the_lowest_empty_state_percent": {"Al 3p": 2, "Ba 5d": 2, "O 2p": 1, "the rest": 95}}, "ground_state": {"method": "r²SCAN", "program": "our DFT code", "energy_above_hull_meV_per_atom": 17, "magnetic_order": "none"}, "notes_on_the_results": {"notes": ["The highest energy at which Ba 5p holds most of the states is −10.43 eV, and the next band begins 4.25 eV above that.", "The rest of the states lies in shells that aren't named, such as most elements' outer s, or in no orbital, as between the atoms. At the conduction-band bottom it is so large that the named shells are a poor description. Most metals' empty p shells aren't projected on, so their neighbours' counts and shares take in part of that weight."]}, "run_times": {"this_property": ["Our DFT code, r²SCAN single point with density of states, 2 runs (48 atoms, 45 k-points, 300-point k-mesh for the density of states): 75 to 86 s each on 16 vCPUs (AMD EPYC).", "Of these, the runs added for the analysis of the shells (methods run: r²SCAN) used 20 vCPU-minutes.", "Of these, the runs added for the analysis of the band edges (methods run: r²SCAN) used 23 vCPU-minutes.", "A calculation may also rest on runs that weren't added for it."]}}